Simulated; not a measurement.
{"formula": "ZnGeP2", "space_group": "I-42d", "property": "point defect", "of": {"defect": "interstitial H"}, "method": {"name": "DD-RSH-CAM supercell at one k-point, with the atoms held where r²SCAN left them after a search in PBEsol, and corrected for its size", "program": "VASP 6.6.1, with our DFT code for the band gap and the permittivities, and pydefect 0.10.1 for the correction", "known_error": "This sort of defect wasn't checked systematically, but donors' levels deeper than 0.1 eV were 0.4 eV from measured ones on average, and anion vacancies' 0.2 eV."}, "notes": ["Charges from +1 to −1 were calculated, in a supercell of 48 atoms whose images lie 10.1 Å apart. There, at one mean-value k-point, away from Γ, VASP relaxed ten defect structures with PBEsol, and then, with r²SCAN, the best at each charge that the defect held. A relaxation stops, often at its first step in the second functional, once it is predicted to gain under 4 meV more in the first or 8 meV in the second, and that gain is counted. One that runs out of steps may have up to 50 meV left. The size correction (after Kumagai and Oba) uses a static permittivity of 12.1 to 12.4 by axis.", "Only its likeliest places were calculated, so a lower one may have been missed. Only the nearest neighbours are listed, so longer bonds may be left out.", "The remaining notes are on the crystal's structure and ground state.", "The gap in r²SCAN is typically 20 to 30% too narrow, by our tests."], "caution": "The crystal's structure or ground state is in some doubt; see the notes after the results.", "structure": {"cell": {"a": 5.447, "c": 10.73}, "sites": [["Zn", "4a", 0, 0, 0], ["Ge", "4b", 0, 0, 0.5], ["P", "8d", 0.2542, 0.25, 0.125]], "relaxed_in": "r²SCAN", "starting_structure": "a measured one from the Crystallography Open Database"}, "values": {"host_band_gap_eV": 1.91, "stable_charges": [1, -1], "transition_levels": [{"charges": "+1/-1", "above_valence_band_eV": 1.38, "below_conduction_band_eV": 0.53}]}, "ground_state": {"method": "r²SCAN", "program": "our DFT code", "energy_above_hull_meV_per_atom": 0, "magnetic_order": "none"}, "notes_on_the_results": {"notes": ["VASP then ran DD-RSH-CAM on three of the defect's structures and on the perfect cell, with the atoms held. Those are the states that were stable in r²SCAN or might become so, and the hybrid hasn't tested any other charge. The valence-band top is the perfect cell's highest level, moved by r²SCAN's step from its k-point to the true top, and the gap of 1.9 eV is DD-RSH-CAM's by our DFT code. DD-RSH-CAM's share of exact exchange falls from 100% at short range to 10% at long range, which is the inverse of the crystal's electronic permittivity, and is half way between at 0.4 Å.", "As the Fermi level rises through the gap, the defect's charge goes from +1 to −1. (+1/−1) lies 1.38 eV above the valence-band top and 0.53 eV below the conduction-band bottom. It takes more than one electron at once (negative U), and there the charge 0 lies 0.36 eV higher.", "Counting from the valence-band top, the study from r²SCAN's energies, in HSE06's gap of 1.9 eV, has (+1/−1) at 1.25 eV. That puts (+1/−1) 0.64 eV below HSE06's conduction-band bottom.", "At a charge of +1, it has 1 P at 1.42 Å. At a charge of −1, it has 1 P at 1.43 Å.", "The remaining notes are on the crystal's structure and ground state.", "Learned potentials relaxed some other structures of this formula and put them higher, and DFT didn't calculate them, so one may still be lower."]}, "run_times": {"this_property": ["Our DFT code, r²SCAN DFPT permittivity and Born charges with their ground state (8 atoms, 5×5×5 k-mesh, 6×6×6 k-mesh for the field's response in a reduced basis): 2.5 min on 16 vCPUs (Intel Xeon).", "Our DFT code, RPA@r²SCAN dielectric matrix at one q-point with its ground state (8 atoms, 4 k-points, 664 empty bands, 150 eV screening cutoff): 39 s on 16 vCPUs (Intel Xeon).", "Our DFT code, DD-RSH-CAM single point (8 atoms, 5×5×5 k-mesh): 64 s on 16 vCPUs (Intel Xeon).", "Our DFT code, DD-RSH-CAM's screened stand-in single point with band energies (8 atoms, 5×5×5 k-mesh, bands at 3 k-points): 45 s on 16 vCPUs (Intel Xeon).", "Our DFT code, r²SCAN single point (8 atoms, 75 k-points): 3 s on 4 vCPUs (AMD EPYC).", "Our DFT code, HSE06 single point with band energies (8 atoms, 5×5×5 k-mesh, bands at 3 k-points): 34 s on 16 vCPUs (AMD EPYC).", "Our DFT code, r²SCAN single point with band energies (8 atoms, 147 k-points, bands at 4 k-points): 4 s on 4 vCPUs (AMD EPYC).", "Our DFT code, r²SCAN DFPT Γ-point phonons, permittivity and Born charges with their ground state (8 atoms, 5×5×5 k-mesh, 6×6×6 k-mesh for the field's response in a reduced basis): 2.2 min on 16 vCPUs (Intel Xeon).", "pydefect, finite-size charge corrections, 12 runs: 2 to 3 s each on 4 vCPUs (Intel Xeon), summing to 25 s.", "Its runs, timed or not, include those on the perfect crystal, and the semilocal search for the defect's structures."]}}